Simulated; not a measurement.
{"formula": "K2CdZnCl6", "space_group": "R-3", "property": "relaxed structure and formation energy", "method": {"name": "r²SCAN+rVV10", "program": "dft"}, "notes": ["A learned potential took the relaxation's first steps, and DFT finished it. No distortion of lower symmetry was looked for, except any that an order of spins or orbitals brings, so the crystal may be unstable against one.", "The hull is built from a list of measured and predicted phases of these elements, in the same method. Most of those were relaxed by a learned potential and then loosely by DFT, which in a few left the potential's cell as it was.", "The formation energy is relative to bcc K, hcp Cd, hcp Zn and Cl₂ molecules.", "Our list of phases has no other structure of this formula, so none was compared.", "The gap of a halide in r²SCAN+rVV10 is typically 25 to 35% too narrow, by our tests."], "values": {"formation_energy_eV_per_atom": -1.773, "energy_above_hull_meV_per_atom": 39, "cohesive_energy_eV_per_atom": 3.05, "band_gap_eV": 2.97, "gap_is_direct": true, "least_direct_gap_eV": 2.97, "density_g_per_cm3": 3.16, "volume_Å3_per_atom": 24.62, "magnetic_order": "none", "dimensions_of_bonding": 3, "is_polar": false, "nearest_neighbours_Å": {"Zn–Cl": 2.45, "Cd–Cl": 2.61, "K–Cl": 3.1}, "neighbours": {"K": "9 Cl (3 at 3.10, 3 at 3.46 and 3 at 3.57 Å) [3 more Cl at 4.01 Å]", "Cd": "6 Cl at 2.61 Å [CdCl₆ octahedron]", "Zn": "6 Cl at 2.45 Å [ZnCl₆ octahedron]", "Cl": "1 Zn at 2.45 Å, 1 Cd at 2.61 Å (Zn–Cl–Cd 159°) and 3 K (1 at 3.10, 1 at 3.46 and 1 at 3.57 Å)"}, "lowest_mixture_of_other_formulas": [{"formula": "KCdCl3", "space_group": "Pnma", "share_of_atoms": 0.5, "formation_energy_eV_per_atom": -1.818, "structure_is_from": "the Materials Project"}, {"formula": "K2ZnCl4", "space_group": "Pna2_1", "share_of_atoms": 0.35, "formation_energy_eV_per_atom": -1.967}, {"formula": "ZnCl2", "space_group": "P4_2/nmc", "share_of_atoms": 0.15, "formation_energy_eV_per_atom": -1.424, "structure_is_from": "the Materials Project"}], "energy_above_that_mixture_meV_per_atom": 39}, "structure": {"cell": {"a": 7.104, "c": 16.903}, "sites": [["K", "6c", 0, 0, 0.2521], ["Cd", "3a", 0, 0, 0], ["Zn", "3b", 0, 0, 0.5], ["Cl", "18f", 0.0126, 0.4424, 0.2483]], "relaxed_in": "r²SCAN+rVV10", "before_relaxation": {"source": "a calculated one from the Alexandria database", "space_group": "R-3", "cell": {"a": 7.23, "c": 17.245}, "sites": [["K", "6c", 0, 0, 0.2529], ["Cd", "3a", 0, 0, 0], ["Zn", "3b", 0, 0, 0.5], ["Cl", "18f", 0.0124, 0.4419, 0.2481]]}}, "notes_on_the_results": {"notes": ["Through its 6 Cl, Cd shares corners with 6 Zn. Through its 6 Cl, Zn shares corners with 6 Cd. That count leaves out K.", "No moments survive from a start with parallel spins.", "The band gap is direct, at Γ."], "on_the_method": {"known_error": "On compounds with a large volume per atom in our tests, it missed measured formation enthalpies by 0.06 eV per atom and volumes by 1.7% on average. Its competing phases and elements may have used any of our builds. Put on one zero, their energies agreed within 0.13 meV per atom in nine of ten, but about one magnetic run in fifty ended in another state."}}, "run_times": {"relaxation_and_ground_state": ["The learned potential PET-MAD, first guess at the structure, which DFT may not use (10 atoms): 14 s on 4 vCPUs (AMD EPYC).", "r²SCAN+rVV10 single point, 2 runs (10 atoms): 17 s (162 k-points) and 18 s (50 k-points, spin-polarised) on 4 vCPUs (Intel Xeon).", "r²SCAN+rVV10 relaxation (10 atoms, 50 k-points, 5 steps): 5 s on 16 vCPUs (Intel Xeon).", "r²SCAN+rVV10 single point with band energies, 2 runs (10 atoms, 50 k-points): 9 s (bands at 3 k-points) and 18 s (bands at 40 k-points) on 4 vCPUs (Intel Xeon).", "Together these used 6.4 vCPU-minutes."]}}